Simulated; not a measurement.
{"formula": "Sr5In2Sn", "space_group": "I4/mcm", "property": "plasma frequency and Fermi velocity", "method": {"name": "r²SCAN", "program": "The DFT code and BoltzTraP2 26.3.1", "known_error": "In our tests on 28 metals, its plasma frequencies missed the measured ones by 13% in the median and were mostly too high, most of all in the magnets Fe and FeSn, at 1.7 and 2.6 times the measured."}, "notes": ["BoltzTraP2 interpolated the bands from 625 irreducible k-points. The sums over the Fermi surface are at 300 K, without spin–orbit coupling. The plasma frequency is Drude's, unscreened. All electrons are taken to have one mean free path λ, which isn't calculated. Correlations that make electrons heavier are left out.", "These are the figures of the magnetic order that is given, and can change much with that order."], "caution": "The crystal's structure or ground state is in some doubt; see the notes after the results.", "values": {"plasma_frequency_eV": 1.54, "rms_fermi_velocity_1e5_m_per_s": 2.35, "resistivity_times_mean_free_path_1e-16_ohm_m2": 55.9, "lowest_plasma_frequency_eV": 0.93, "highest_plasma_frequency_eV": 1.76, "resistivity_times_mean_free_path_along_best_axis_1e-16_ohm_m2": 44.3, "resistivity_times_mean_free_path_along_worst_axis_1e-16_ohm_m2": 118, "spin_polarisation_of_current_percent": 4}, "structure": {"cell": {"a": 8.726, "c": 16.307}, "sites": [["Sr", "4c", 0, 0, 0], ["Sr", "16l", 0.1785, 0.6785, 0.1442], ["In", "8h", 0.386, 0.886, 0], ["Sn", "4a", 0, 0, 0.25]], "relaxed_in": "r²SCAN", "starting_structure": "a calculated one from the Alexandria database"}, "ground_state": {"method": "r²SCAN", "program": "dft", "energy_above_hull_meV_per_atom": 37, "magnetic_order": "ferromagnetic", "kind_of_order_is_decided_in_this_method": false}, "notes_on_the_results": {"notes": ["The plasma frequency is 1.76 eV in the ab plane and 0.93 along c, with a root mean square of 1.54.", "The resistivity times λ is 44.3 × 10⁻¹⁶ Ω m² in the ab plane and 118 along c, with a harmonic mean of 55.9.", "The mean plasma frequency is 1.11 eV for the majority spin and 1.06 eV for the minority spin, which add in squares. In these sums the two spins have 0.49 and 0.15 states per eV and atom, with root-mean-square velocities of 1.93 and 3.39 × 10⁵ m/s. With one relaxation time, the current's spin polarisation is 4%, in favour of the majority spin.", "The remaining notes are on the crystal's structure and ground state.", "The magnetic order is undecided, since a rougher run with opposed spins, which are slight within the atomic spheres, ended near or below parallel spins and wasn't followed up. DFT often gives a metal weak moments that the real one lacks, so this one's may not be real."]}, "run_times": {"this_property": ["r²SCAN single point with band energies, 9 runs (16 atoms, 147 k-points, spin-polarised): from 25 s (bands at 46 k-points) to 2.4 min (bands at 320 k-points) on 16 vCPUs (AMD EPYC), summing to 14 min.", "BoltzTraP2, band interpolation and Boltzmann transport, 5 runs (16 atoms): from 5 s (17 bands, 20 irreducible k-points) to 11 s (17 bands, 625 irreducible k-points) on 4 vCPUs (AMD EPYC), summing to 33 s.", "Together these used 3.7 vCPU-hours."]}}